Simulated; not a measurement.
{"formula": "Rb2KAlAs2", "space_group": "Ibam", "property": "Bader charges", "method": {"name": "r²SCAN+rVV10, with Bader's analysis of the density", "program": "our DFT code", "known_error": "In our tests on over 100 crystals, our DFT code's and VASP's mean charges of an element differed by 0.01 e in the median, and by about 0.3 e at most, in perchlorates, where our DFT code's match a calculation with all the electrons."}, "notes": ["A Bader charge is not an oxidation state: in a salt it's usually smaller, and in an alloy it also counts how the atoms share the space.", "Our own script averages the atoms' charges, and gives any maximum of the density on a bond between two like atoms of a non-metal or metalloid to those atoms."], "caution": "The crystal's structure or ground state is in some doubt; see the notes after the results.", "values": {"mean_charges_e": {"Rb": 0.73, "K": 0.72, "Al": 1.91, "As": -2.04}, "mean_basin_volumes_Å3": {"Rb": 32.3, "K": 21.9, "Al": 8.5, "As": 48.1}}, "structure": {"cell": {"a": 7.636, "b": 15.04, "c": 6.67}, "sites": [["Rb", "8j", 0.231, 0.3225, 0], ["K", "4a", 0, 0, 0.25], ["Al", "4b", 0.5, 0, 0.25], ["As", "8j", 0.1795, 0.5892, 0]], "relaxed_in": "r²SCAN+rVV10", "starting_structure": "a calculated one from the Open Quantum Materials Database"}, "ground_state": {"method": "r²SCAN+rVV10", "program": "our DFT code", "energy_above_hull_meV_per_atom": 0, "magnetic_order": "none"}, "notes_on_the_results": {"notes": ["The remaining notes are on the crystal's structure and ground state.", "At its size, the gap in r²SCAN+rVV10 is typically 20 to 40% too narrow, by our tests, and can be under half the real one."]}, "run_times": {"this_property": ["Our DFT code, r²SCAN+rVV10 single point with Bader charges (12 atoms, 96 k-points): 37 s on 4 vCPUs (Intel Xeon)."]}}